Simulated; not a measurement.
{"formula": "Hg7InS6Cl5", "space_group": "P-1", "property": "relaxed structure and ground state", "method": {"name": "r²SCAN+D4", "program": "dft", "in_general": "The crystal is relaxed with density functional theory in a plane-wave PAW code, using r²SCAN+D4, with spin. That is r²SCAN, a meta-GGA functional, with the D4 correction for dispersion forces. DFT starts from a learned potential's guess (PET-MAD or PET-OMat) where that lies near the starting structure, and from the starting structure too where the guess goes far. A few collinear magnetic orders are tried wherever a moment survives, and the relaxation keeps the starting symmetry unless such an order lowers it. All this is at 0 K, for perfectly ordered crystals, without zero-point energy, spin–orbit coupling or a Hubbard U. D4 adds an attraction between pairs of atoms, whose strength goes by their elements, their numbers of neighbours and their estimated charges, and a term for triples. For many elements the pairs' strength can change abruptly with the number of neighbours, which put steps of up to 40 meV per atom in the energies of their measured crystals as we scaled the cells. Such steps turned up with Be, Na, Mg, K, Ca, Cr, Mn, Fe, Co, Ni, Rb, Sr, Tc, Ru, Pd, In, Sn, Cs, Ba, Eu, Re, Os, Tl and Pb, though seldom with some of them. Smaller ones, of up to about 7 meV per atom, also turned up with some of the other elements, most often Mo and W."}, "notes": ["The dispersion term of r²SCAN+D4 can change abruptly with an atom's number of neighbours. As we scaled measured crystals' cells, this put steps of up to 8 meV per atom in the energies of some with In. We didn't check this crystal or its elements' references for such a step. One could make its cell and energy wrong."], "structure": {"cell": {"a": 7.438, "b": 10.49, "c": 13.809, "alpha": 109.07, "beta": 105.23, "gamma": 93.64}, "sites": [["Hg", "1a", 0, 0, 0], ["Hg", "1h", 0.5, 0.5, 0.5], ["Hg", "2i", 0.0271, 0.3891, 0.6631], ["Hg", "2i", 0.2171, 0.3692, 0.9441], ["Hg", "2i", 0.2831, 0.12, 0.5631], ["Hg", "2i", 0.3125, 0.7139, 0.9412], ["Hg", "2i", 0.3719, 0.957, 0.2287], ["Hg", "2i", 0.3759, 0.4578, 0.2302], ["In", "2i", 0.1168, 0.8609, 0.6767], ["S", "2i", 0.0457, 0.4992, 0.8514], ["S", "2i", 0.1299, 0.2865, 0.5082], ["S", "2i", 0.1308, 0.8337, 0.0649], ["S", "2i", 0.3603, 0.6218, 0.3918], ["S", "2i", 0.3679, 0.2712, 0.0722], ["S", "2i", 0.394, 0.9307, 0.6032], ["Cl", "2i", 0.026, 0.9238, 0.327], ["Cl", "2i", 0.1386, 0.2057, 0.2496], ["Cl", "2i", 0.2555, 0.644, 0.6671], ["Cl", "2i", 0.3221, 0.9723, 0.8673], ["Cl", "2i", 0.4878, 0.3209, 0.8318]], "relaxed_in": "r²SCAN+D4", "starting_structure": "a measured one from the Crystallography Open Database", "before_relaxation": {"space_group": "P-1", "cell": {"a": 7.374, "b": 10.452, "c": 13.752, "alpha": 109.41, "beta": 105.26, "gamma": 93.75}, "sites": [["Hg", "1a", 0, 0, 0], ["Hg", "1h", 0.5, 0.5, 0.5], ["Hg", "2i", 0.0148, 0.3855, 0.6596], ["Hg", "2i", 0.2109, 0.3607, 0.9411], ["Hg", "2i", 0.2867, 0.1203, 0.5649], ["Hg", "2i", 0.3077, 0.7033, 0.9374], ["Hg", "2i", 0.3717, 0.9579, 0.2282], ["Hg", "2i", 0.3756, 0.4559, 0.2281], ["In", "2i", 0.1152, 0.8596, 0.675], ["S", "2i", 0.0421, 0.4943, 0.851], ["S", "2i", 0.1317, 0.2855, 0.5098], ["S", "2i", 0.1322, 0.8337, 0.0635], ["S", "2i", 0.3645, 0.6214, 0.3912], ["S", "2i", 0.3704, 0.2683, 0.071], ["S", "2i", 0.3945, 0.9292, 0.6024], ["Cl", "2i", 0.0248, 0.9227, 0.3256], ["Cl", "2i", 0.1414, 0.2077, 0.2518], ["Cl", "2i", 0.2512, 0.6418, 0.6649], ["Cl", "2i", 0.3202, 0.9719, 0.8652], ["Cl", "2i", 0.4873, 0.3219, 0.8307]]}}, "values": {"volume_Å3_per_atom": 25.51, "density_g_per_cm3": 6.47, "formation_energy_eV_per_atom": -0.621, "band_gap_eV": 1.9, "least_direct_gap_eV": 1.91, "magnetic_order": "none"}, "measured": ["Measured at an unlisted temperature: a = 7.374 Å, b = 10.452 Å, c = 13.752 Å, α = 109.41°, β = 105.26° and γ = 93.75° (Liu et al., Inorganic Chemistry, 2012; COD 4328966). The relaxed volume is 1.9% larger. In the measured cell, the relaxed fractional coordinates put every atom within 0.11 Å of its measured place."], "notes_on_the_results": {"notes": ["Relaxed Hg₇InS₆Cl₅: space group P-1, 38 atoms in the primitive cell, 25.51 Å³ per atom, 6.47 g/cm³", "Neighbours: Hg1 and Hg2 have 2 S at 2.36 Å (180° apart) [2 more S at 3.49 to 3.51 Å]. Hg3 has 3 S (1 at 2.40, 1 at 2.44 and 1 at 2.76 Å, the nearest two 159° apart) and 1 Cl at 3.05 Å [HgS₃Cl, with angles of 81 to 159°; 1 more Cl at 3.33 Å]. Hg4 has 3 S (1 at 2.37, 1 at 2.40 and 1 at 3.19 Å, the nearest two 167° apart) and 1 Cl at 2.82 Å [HgS₃Cl, with angles of 79 to 167°; 1 more S at 3.79 Å]. Hg5 has 2 S at 2.36 and 2.37 Å (172° apart) and 2 Cl at 3.16 and 3.22 Å [HgS₂Cl₂, all to one side, with angles of 82 to 172°; 1 more Cl at 3.47 Å]. Hg6 has 3 S (1 at 2.43, 1 at 2.52 and 1 at 2.62 Å) and 2 Cl at 3.20 and 3.25 Å [1 more Cl at 3.51 Å]. Hg7 has 2 S at 2.37 and 2.38 Å (176° apart) and 4 Cl at 3.08 to 3.26 Å. Hg8 has 3 S (1 at 2.37, 1 at 2.39 and 1 at 3.16 Å, the nearest two 173° apart) and 3 Cl (1 at 2.93, 1 at 3.16 and 1 at 3.21 Å). In has 4 Cl (1 at 2.50, 2 at 2.54 and 1 at 2.57 Å) and 2 S at 2.62 and 2.69 Å [InCl₄S₂ octahedron, angles 83 to 99°]. S1 has 4 Hg (3 at 2.37 to 2.62 and 1 at 3.16 Å). S2 and S6 have 2 Hg at 2.36 to 2.40 Å and 1 In at 2.62 to 2.69 Å. S3 has 4 Hg (3 at 2.36 to 2.52 and 1 at 3.19 Å). S4 has 3 Hg (1 at 2.36, 1 at 2.37 and 1 at 2.76 Å, the nearest two 94° apart). S5 has 3 Hg (1 at 2.39, 1 at 2.40 and 1 at 2.43 Å). Cl1 has 1 In at 2.57 Å and 4 Hg at 3.16 to 3.33 Å. Cl2 has 1 In at 2.54 Å and 3 Hg (1 at 3.20, 1 at 3.21 and 1 at 3.25 Å). Cl3 and Cl4 have 1 In at 2.50 to 2.54 Å and 2 Hg at 3.05 to 3.20 Å. Cl5 has 4 Hg at 2.82 to 3.25 Å. The shortest Hg–Hg distance is 3.46 Å and Hg–In 3.83 Å.", "Formation energy: −0.621 eV per atom, from solid Hg (space group R-3m), fcc In (space group Fm-3m, not its usual form), orthorhombic S₈ (space group Fddd) and Cl₂ molecules.", "Magnetism: no moments survive from a start with parallel spins.", "Band gap (r²SCAN+D4): 1.90 eV, indirect, from the zone-boundary point k = (0, 0.5, −0.5) to Γ. The least direct gap is 1.91 eV, at Γ. Here k is in the reciprocal axes of the conventional cell."]}, "run_times": {"this_calculation": ["The learned potential PET-MAD, first guess at the structure, which DFT may not use (38 atoms): 15 s on 4 vCPUs (AMD EPYC).", "r²SCAN+D4 single point (38 atoms, 12 k-points, spin-polarised): 50 s on 16 vCPUs (Intel Xeon).", "r²SCAN+D4 relaxation, 2 runs (38 atoms): 33 s (54 k-points, 2 steps) and 39 s (12 k-points, 9 steps) on 16 vCPUs (AMD EPYC).", "r²SCAN+D4 single point with band energies, 2 runs (38 atoms, 12 k-points): 48 s (bands at 74 k-points) and 62 s (bands at 29 k-points) on 16 vCPUs.", "Together these used 63 vCPU-minutes."]}}